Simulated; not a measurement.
{"formula": "La2MgIr4Si3", "space_group": "P-4m2", "property": "orbital make-up of the electronic states", "method": {"name": "r²SCAN, with Löwdin's projections of the states", "program": "our DFT code", "known_error": "In our tests on 61 crystals, our DFT code and VASP agreed within 0.05 eV on a centre and 1 point on a share nine times in ten, but another choice of orbitals often changes a share by 10 to 60% of itself, and typically moves a centre by 0.1 eV, or by 0.3 for an early metal's d and 0.7 for a metal's p."}, "notes": ["Our DFT code projects the states on free atoms' orbitals, made orthogonal by Löwdin's method, and our own script averages over energy, so counts and shares are approximate.", "A shell's centre is the mean energy of the middle 80% of its filled states, over all its element's atoms, and its marks are the means around their 10% and 90% points. Its count includes its share of the bonds, so a formally empty shell has one too.", "Energies are from the Fermi level, and states are counted down to −12 eV, or −17 for La 5d and Si 3p. A shell may have gaps between its marks, so its centre is a mean and needn't be a level. Weight in a distant band can pull a mark far out, and the centre too.", "Densities of states are of both spins, and are converged to about 5%, except beside narrow peaks and in dips. Those at the Fermi level are averaged over about 0.1 eV, so beside a steep edge they take in its tail.", "The rest of the states lies in shells that aren't named, such as most elements' outer s, or in no orbital, as between the atoms. Most metals' empty p shells aren't projected on, so their neighbours' counts and shares take in part of that weight.", "The d shell of La is wide enough to take in part of the neighbours' states, so its weight in the filled states and at the Fermi level can be too high.", "The f shell of La is empty in the free atom, so its count is mixed in from other states, and its weight in the filled states and at the Fermi level depends much on the projection.", "These states are calculated without spin–orbit coupling, which would split Ir 5d."], "values": {"filled_shells": {"La 5d": {"electrons_per_atom": 2.2, "centre_eV": -3.07, "lower_mark_eV": -7.6, "upper_mark_eV": -0.3}, "La 4f": {"electrons_per_atom": 0.2, "centre_eV": -2.24, "lower_mark_eV": -4.9, "upper_mark_eV": -0.3}, "Ir 5d": {"electrons_per_atom": 8.2, "centre_eV": -3.13, "lower_mark_eV": -5.4, "upper_mark_eV": -1.5}, "Si 3p": {"electrons_per_atom": 2.9, "centre_eV": -4.06, "lower_mark_eV": -6.5, "upper_mark_eV": -0.9}}, "states_at_the_fermi_level_per_eV_per_atom": 0.65, "mean_states_per_eV_per_atom_in_ranges_from_the_fermi_level": {"−1.5 to 0 eV": 0.43, "−0.3 to 0 eV": 0.56, "0 to 0.3 eV": 0.52, "0 to 1.5 eV": 0.54}, "shares_at_the_fermi_level_percent": {"La 5d": 29, "Ir 5d": 29, "Si 3p": 26, "La 4f": 3, "the rest": 13}, "states_at_the_fermi_level_per_eV_per_atom_of_its_element": {"La 5d": 0.96, "La 4f": 0.1, "Ir 5d": 0.47, "Si 3p": 0.56}}, "structure": {"cell": {"a": 4.171, "c": 10.378}, "sites": [["La", "2g", 0, 0.5, 0.2499], ["Mg", "1a", 0, 0, 0], ["Ir", "1c", 0.5, 0.5, 0.5], ["Ir", "1d", 0, 0, 0.5], ["Ir", "2g", 0, 0.5, 0.8556], ["Si", "1b", 0.5, 0.5, 0], ["Si", "2g", 0, 0.5, 0.6214]], "relaxed_in": "r²SCAN", "starting_structure": "a calculated one from the Alexandria database"}, "ground_state": {"method": "r²SCAN", "program": "our DFT code", "energy_above_hull_meV_per_atom": 35, "magnetic_order": "none"}, "notes_on_the_results": {"notes": ["Within 1.5 eV of the Fermi level the density of states, per eV and atom and averaged over about 0.1 eV, is highest (0.77) at +1.10 eV. Within 1.5 eV of the Fermi level it is lowest (0.29) at −1.10 eV."]}, "run_times": {"this_property": ["Our DFT code, r²SCAN single point with density of states (10 atoms, 324 k-points, 1,792-point k-mesh for the density of states): 22 s on 16 vCPUs (AMD EPYC)."]}}